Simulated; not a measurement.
{"formula": "Rb2KCuF6", "space_group": "I4/m", "property": "relaxed structure and formation energy", "method": {"name": "r²SCAN", "program": "dft", "known_error": "On oxides and halides in our tests, it missed measured formation enthalpies by 0.07 eV per atom and volumes by 1% on average. Its competing phases and elements may have used any of our builds. Put on one zero, their energies agreed within 0.13 meV per atom in nine of ten, but about one magnetic run in fifty ended in another state."}, "notes": ["DFT took every step of the relaxation. No distortion of lower symmetry was looked for, except any that an order of spins or orbitals brings, so the crystal may be unstable against one.", "The hull is built from a list of measured and predicted phases of these elements, in the same method. Most of those were relaxed by a learned potential and then loosely by DFT, which in a few left the potential's cell as it was.", "In our tests the cohesive energies of 22 transition metals missed by 0.4 eV per atom on average, and a compound carries its elements' errors in proportion.", "A label such as F1 counts that element's sites, in the structure's order.", "The formation energy is relative to bcc Rb, bcc K, fcc Cu and F₂ molecules.", "Its gap is called direct or indirect in the zone of the magnetic cell, which is twice as large as the crystal's primitive cell and folds its bands.", "r²SCAN can choose the wrong magnetic order, or give one to a crystal that really has none."], "caution": "Some of these results are doubtful; see the notes after them.", "structure": {"cell": {"a": 6.181, "c": 8.779}, "sites": [["Rb", "4d", 0, 0.5, 0.25], ["K", "2a", 0, 0, 0], ["Cu", "2b", 0, 0, 0.5], ["F", "4e", 0, 0, 0.2844], ["F", "8h", 0.2633, 0.3061, 0]], "relaxed_in": "r²SCAN", "before_relaxation": {"source": "a calculated one from the Alexandria database", "space_group": "I4/m", "cell": {"a": 6.279, "c": 8.993}, "sites": [["Rb", "4d", 0, 0.5, 0.25], ["K", "2a", 0, 0, 0], ["Cu", "2b", 0, 0, 0.5], ["F", "4e", 0, 0, 0.2841], ["F", "8h", 0.2486, 0.3218, 0]]}}, "values": {"formation_energy_eV_per_atom": -2.579, "energy_above_hull_meV_per_atom": 0, "cohesive_energy_eV_per_atom": 3.73, "band_gap_eV": 2.34, "gap_is_direct": true, "least_direct_gap_eV": 2.34, "density_g_per_cm3": 3.84, "volume_Å3_per_atom": 16.77, "magnetic_order": "antiferromagnetic", "kind_of_order_is_decided_in_this_method": true, "net_moment_μB_per_formula_unit": 0.0, "dimensions_of_bonding": 3, "is_polar": false, "nearest_neighbours_Å": {"Cu–F": 1.89, "K–F": 2.5, "Rb–F": 2.98}, "neighbours": {"Rb": "12 F (4 at 2.98, 4 at 3.11 and 4 at 3.25 Å) [distorted RbF₁₂ cuboctahedron]", "K": "6 F at 2.50 Å [KF₆ octahedron]", "Cu": "6 F at 1.89 Å [CuF₆ octahedron]", "F1": "1 Cu at 1.89 Å, 1 K at 2.50 Å and 4 Rb at 3.11 Å", "F2": "1 Cu at 1.89 Å, 1 K at 2.50 Å and 4 Rb (2 at 2.98 and 2 at 3.25 Å)"}, "shortest_distances_of_other_pairs_Å": {"Rb–K": 3.79, "Rb–Cu": 3.79}, "lowest_mixture_of_other_formulas": [{"formula": "Rb3CuF6", "space_group": "I4/m", "share_of_atoms": 0.667, "formation_energy_eV_per_atom": -2.548, "structure_is_from": "Alexandria"}, {"formula": "K3CuF6", "space_group": "P2_1/c", "share_of_atoms": 0.333, "formation_energy_eV_per_atom": -2.57, "structure_is_from": "Alexandria"}], "energy_above_that_mixture_meV_per_atom": -24}, "notes_on_the_results": {"notes": ["Another structure of this formula, one from the Materials Project in space group Fm-3m, is level with the crystal, and has nearly the same volume.", "Without a U, the gap in r²SCAN of a compound with moments on an open d shell can be several times too narrow."]}, "run_times": {"relaxation_and_ground_state": ["The learned potential PET-MAD, first guess at the structure, which DFT may not use (10 atoms): 11 s on 4 vCPUs (Intel Xeon).", "r²SCAN single point, 12 runs: from 6 s (10 atoms, 4×4×4 k-mesh, light settings) to 19 s (10 atoms, 6×6×6 k-mesh, spin-polarised) on 4 vCPUs, summing to 2.3 min.", "r²SCAN single point, 4 runs (20 atoms, spin-polarised): from 5 s (32 k-points, light settings) to 33 s (108 k-points) on 16 vCPUs, summing to 64 s.", "r²SCAN relaxation, 3 runs (10 atoms, spin-polarised): from 6 s (5×5×5 k-mesh, 2 steps) to 10 s (5×5×5 k-mesh, 7 steps) on 16 vCPUs (AMD EPYC), summing to 23 s.", "r²SCAN relaxation (10 atoms, 4×4×4 k-mesh, spin-polarised, 5 steps): 17 s on 4 vCPUs (AMD EPYC).", "r²SCAN single point with band energies, 2 runs (20 atoms, 108 k-points, spin-polarised): 32 s (bands at 74 k-points) and 45 s (bands at 135 k-points) on 16 vCPUs (AMD EPYC).", "Together these used 55 vCPU-minutes."]}}